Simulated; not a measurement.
{"formula": "Nb10Ga6C", "space_group": "P-31m", "property": "optical response and colour of a metal", "method": {"name": "r²SCAN", "program": "dft", "known_error": "In our tests on 21 metals, its reflectance near 633 nm missed the measured one by 4 percentage points in the median, but by 19 to 28 in copper, TiN and AuAl₂, and in an earlier test by 38 in VN."}, "notes": ["The spectrum is that of independent particles, without local fields or spin–orbit coupling. The free electrons' damping isn't calculated, but taken as 0.1 eV. The transitions between bands are smeared by 0.1 eV, and their lifetimes, which would smooth peaks and dips, are left out.", "A reflectance is a flat surface's at normal incidence, and the colour is that of its mirror reflection in daylight. They and ε are means over polarisations. The film is free-standing and has that mean ε, and the sunlight is AM1.5G. The sphere is far smaller than the wavelength, and a value for a range is a mean over photon energy.", "The lowest plasmon is taken as the first energy at which ε₁ rises through zero with an ε₂ under 2, or under 5 if that zero is sharp. The strongest peak of energy loss can lie far higher. Over 8 eV ε₁ often grazes zero, so the plasmon can be many eV wide, and another zero could have counted. Its energy hasn't been tested against measurement."], "structure": {"cell": {"a": 7.742, "c": 5.271}, "sites": [["Nb", "2c", "1/3", "2/3", 0], ["Nb", "2d", "1/3", "2/3", 0.5], ["Nb", "6k", 0.2364, 0, 0.2473], ["Ga", "6k", 0.4004, 0, 0.7462], ["C", "1a", 0, 0, 0]], "relaxed_in": "r²SCAN", "starting_structure": "a guess, made by putting other elements into another crystal's structure, and relaxing or resizing it with learned potentials"}, "values": {"unscreened_plasma_energy_of_free_electrons_eV": 2.97, "least_unscreened_plasma_energy_over_polarisations_eV": 2.04, "polarisation_of_plasmon_and_onset": "along c", "lowest_plasmon_eV": 19.47, "interband_onset_eV": null, "reflectance_percent": {"450 nm": 51, "550 nm": 55, "633 nm": 58, "650 nm": 58}, "permittivity_at_633_nm": {"ε1": 1.9, "ε2": 27}, "interband_ε2": {"0.5 eV": 59, "0.75 eV": 45, "1 eV": 34, "1.25 eV": 26, "1.5 eV": 26, "2 eV": 26, "3 eV": 16, "5 eV": 10}, "colour_CIELAB": {"L*": 79, "a*": 0, "b*": 4, "C*": 4}, "sunlight_absorbed_by_an_opaque_piece_percent": 44, "daylight_through_a_10_nm_film_percent": 19, "width_of_hyperbolic_range_eV": 0.0, "absorption_of_a_small_sphere_in_water_um2_per_um3": {"400 to 700 nm": 13, "700 to 1350 nm": 4.2}, "mean_interband_ε2_from_800_to_2500_nm": 36}, "ground_state": {"method": "r²SCAN", "program": "dft", "energy_above_hull_meV_per_atom": 0, "magnetic_order": "none"}, "notes_on_the_results": {"notes": ["The free electrons' plasma energy is 2.97 eV (2.0 across c and 4.3 along c). The plasmon is given for light polarised along c, where the crystal conducts best. That polarisation's ε₁ first rises through zero at 1.08 eV, but with an ε₂ of 33 that is too damped to count as a plasmon. The lowest zero that is sharp, or has little loss, is the plasmon at 19.47 eV.", "For light polarised along c, the ε₂ of the transitions between bands is already over 1 at 0.3 eV, the lowest energy that is looked at, so no onset is given. A clear window, in which it stays under 1 just above the plasmon, is looked for only where the plasmon lies under 5 eV.", "At 633 nm, by axis, ε is 3.9 + 27i across c and −2.0 + 27i along c. Depending on the polarisation, it reflects 56% across c and 60% along c, a contrast of 3 points by the unrounded values.", "The absorption of a small sphere of it in water has no strong, clear peak between 0.5 and 5 eV, but rises to 50 μm² per μm³ by 5 eV. The sphere's plasmon needs ε₁ near −3.5 and a small ε₂.", "From 1.88 eV to 3.20 eV, ε₁ is negative for one polarisation and positive for another, and that is the widest of several such stretches. But to count as hyperbolic it has to be larger in size than ε₂ in both, and no such range is 0.05 eV wide. Within that stretch it comes nearest at 1.96 eV, where ε is 3.9 + 27i across c and −2.0 + 27i along c."]}, "run_times": {"this_property": ["r²SCAN single point with independent-particle optics (17 atoms, 288 k-points, 132 empty bands): 87 min on 4 vCPUs (AMD EPYC)."]}}